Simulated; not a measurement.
{"series": "cyclo[CCH2CHCHCHCH2CH2CH]*, on the clean faces of conductors", "what_changes": "the face", "about": "These values are gathered from the members' own records, and the series may have further members that aren't given here. A pair of members is compared in the methods that have both. The methods disagree on it if two put it in opposite orders, each by more than any stated margin, and it's otherwise too close to tell if one is within that margin. Signs are counted likewise. A percentage is null where the mean size is within the margin. Agreement between methods doesn't show that they're right.", "quantities": [{"quantity": "the energy of 8 CH4(g) → cyclo[CCH2CHCHCHCH2CH2CH]* + 11 H2(g), in eV", "methods_and_checks": ["Plane-wave PAW DFT. rev-vdW-DF2 made the structures and vibrations, from starts that learned potentials proposed, and r²SCAN+rVV10, optB88-vdW and RPBE are single points on those structures. optB88-vdW is close kin to rev-vdW-DF2, so their agreement shows little, and RPBE has no dispersion, so it binds large fragments too weakly. A star marks what is adsorbed. Each fragment is alone in its cell on a clean face, where a film that grows is crowded and rough. Energies are electronic, with no zero-point energy unless they say so. Against 9 binding energies of H, O and small molecules on Ru, Rh and Ir, derived from measurements, the mean absolute error was 0.33 eV (29% of the mean size) in rev-vdW-DF2, 0.49 (43%) in r²SCAN+rVV10, 0.33 (29%) in optB88-vdW and 0.29 (25%) in RPBE. In rev-vdW-DF2, all of them were too strong. RPBE's error is mostly that of NH₃ and two alkanes, which it binds too weakly or not at all. In rev-vdW-DF2, 7 differences between them of over 0.2 eV (0.61 on average) were 25% off, and 100% had the right sign. So rev-vdW-DF2 missed our pass mark (0.2 eV and 25%, with differences under 50% off and 85% right in sign). Trends between faces are barely tested. No measured case had a halogen, a precursor or a large ligand, or was on Mo or a compound."], "members": [{"member": "IrSi(011)", "rev-vdW-DF2": 7.52, "r²SCAN+rVV10": 8.33, "optB88-vdW": 7.49, "RPBE": 10.08}, {"member": "θ-CuAl₂(101)", "rev-vdW-DF2": 7.97, "r²SCAN+rVV10": 8.78, "optB88-vdW": 7.86, "RPBE": 10.42}], "agreement": {"margin": 0.05, "all methods but RPBE": {"on_each_member's_sign": {"agree": 2, "disagree": 0}, "on_each_pair's_order": {"agree": 1, "disagree": 0}}, "all methods": {"on_each_member's_sign": {"agree": 2, "disagree": 0}, "on_each_pair's_order": {"agree": 1, "disagree": 0}}, "r²SCAN+rVV10 against rev-vdW-DF2": {"on_each_member's_sign": {"agree": 2, "disagree": 0}, "on_each_pair's_order": {"agree": 1, "disagree": 0}, "mean_difference": 0.81, "mean_absolute_difference_as_percent_of_the_mean_size": 10.5, "mean_absolute_difference_in_changes_between_members_as_percent_of_their_mean_size": 0.0}, "optB88-vdW against rev-vdW-DF2": {"on_each_member's_sign": {"agree": 2, "disagree": 0}, "on_each_pair's_order": {"agree": 1, "disagree": 0}, "mean_difference": -0.07, "mean_absolute_difference_as_percent_of_the_mean_size": 0.9, "mean_absolute_difference_in_changes_between_members_as_percent_of_their_mean_size": 17.8}, "RPBE against rev-vdW-DF2": {"on_each_member's_sign": {"agree": 2, "disagree": 0}, "on_each_pair's_order": {"agree": 1, "disagree": 0}, "mean_difference": 2.51, "mean_absolute_difference_as_percent_of_the_mean_size": 32.3, "mean_absolute_difference_in_changes_between_members_as_percent_of_their_mean_size": 24.4}}}]}